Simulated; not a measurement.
{"formula": "CsAsSe2", "space_group": "Pbca", "property": "orbital make-up of the electronic states", "method": {"name": "r²SCAN+rVV10, with Löwdin's projections of the states", "program": "our DFT code", "known_error": "In our tests on 61 crystals, our DFT code and VASP agreed within 0.05 eV on a centre and 1 point on a share nine times in ten, but another choice of orbitals often changes a share by 10 to 60% of itself, and typically moves a centre by 0.1 eV, or by 0.3 for an early metal's d and 0.7 for a metal's p."}, "notes": ["Our DFT code projects the states on free atoms' orbitals, made orthogonal by Löwdin's method, and our own script averages over energy, so counts and shares are approximate.", "A shell's centre is the mean energy of the middle 80% of its filled states, over all its element's atoms, and its marks are the means around their 10% and 90% points. Its count includes its share of the bonds, so a formally empty shell has one too.", "Energies are from the valence-band top, and states are counted down to −17 eV. A shell may have gaps between its marks, so its centre is a mean and needn't be a level. Weight in a distant band can pull a mark far out, and the centre too.", "The shares of the highest filled and the lowest empty state are means over any states that are degenerate with them. Those within 0.3 eV can differ, since a flatter band nearby can outweigh that state.", "The rest of the states lies in shells that aren't named, such as most elements' outer s, or in no orbital, as between the atoms. Most metals' empty p shells aren't projected on, so their neighbours' counts and shares take in part of that weight.", "The empty d shell of Cs isn't projected on, so the other atoms' shares take in part of that weight.", "These states are calculated without spin–orbit coupling, which would split Cs 5p and Se 4p.", "The remaining notes are on the crystal's structure and ground state.", "A real form can lie above another if it is made at high pressure or temperature. DFT can also misrank two forms, as r²SCAN puts rutile above anatase, and hcp Co above bcc.", "The gap in r²SCAN+rVV10 is typically 20 to 30% too narrow, by our tests."], "structure": {"cell": {"a": 6.806, "b": 9.651, "c": 16.533}, "sites": [["Cs", "8c", 0.1352, 0.1953, 0.0767], ["As", "8c", 0.2379, 0.0294, 0.2847], ["Se", "8c", 0.0155, 0.6323, 0.7153], ["Se", "8c", 0.1353, 0.029, 0.4184]], "relaxed_in": "r²SCAN+rVV10", "starting_structure": "a measured one from the Crystallography Open Database"}, "values": {"filled_shells": {"Cs 5p": {"electrons_per_atom": 6.0, "centre_eV": -8.32, "lower_mark_eV": -8.5, "upper_mark_eV": -8.2}, "As 4s": {"electrons_per_atom": 1.8, "centre_eV": -10.7, "lower_mark_eV": -14.8, "upper_mark_eV": -3.9}, "As 4p": {"electrons_per_atom": 2.9, "centre_eV": null, "lower_mark_eV": null, "upper_mark_eV": -1.5}, "Se 4p": {"electrons_per_atom": 4.6, "centre_eV": -2.13, "lower_mark_eV": -5.6, "upper_mark_eV": -0.6}}, "shares_within_0.3_eV_of_the_valence_band_top_percent": {"Se 4p": 71, "As 4p": 16, "As 4s": 10, "the rest": 4}, "shares_within_0.3_eV_of_the_conduction_band_bottom_percent": {"As 4p": 43, "Se 4p": 40, "As 4s": 4, "the rest": 13}, "shares_of_the_highest_filled_state_percent": {"Se 4p": 60, "As 4p": 25, "As 4s": 11, "the rest": 4}, "shares_of_the_lowest_empty_state_percent": {"As 4p": 43, "Se 4p": 40, "As 4s": 4, "the rest": 13}}, "ground_state": {"method": "r²SCAN+rVV10", "program": "our DFT code", "energy_above_hull_meV_per_atom": 7, "magnetic_order": "none"}, "notes_on_the_results": {"notes": ["Part of As 4p lies far down, among the s bands, which pull its lower mark down to −10.9 eV, and can pull its centre too, which comes out at −4.06 eV, so neither is given as a value.", "The highest energy at which Cs 5p holds most of the states is −8.05 eV, and the next band begins 3.00 eV above that.", "The remaining notes are on the crystal's structure and ground state.", "The crystal lies 7 meV per atom above another structure of this formula, a measured one (COD 2208447) in space group P2_1/c."]}, "run_times": {"this_property": ["Our DFT code, r²SCAN+rVV10 single point with density of states (32 atoms, 36 k-points, 192-point k-mesh for the density of states): 2.9 min on 16 vCPUs (AMD EPYC)."]}}